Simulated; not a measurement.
{"formula": "C7H8Br2Pd", "space_group": "Pnma", "property": "effective masses", "method": {"name": "r²SCAN+rVV10 without spin–orbit coupling or phonons, as the bare bands' conductivity masses, averaged over each edge's carriers at 300 K", "program": "The DFT code and BoltzTraP2 26.3.1"}, "notes": ["A carrier's mass is the harmonic mean over directions.", "The distance to the next band is the least at one k-point, among the states within 0.1 eV of the edge.", "Spin–orbit coupling splits a degenerate valence top, and can make the holes' density-of-states mass lighter.", "Values are capped at 50 mₑ. A heavier mass is only rough, and the interpolation's noise can make it far too light.", "Coordinates of k are in the reciprocal axes of the conventional cell.", "The remaining notes are on the crystal's structure and ground state.", "In a crystal of molecules, the gap in r²SCAN+rVV10 was typically 35 to 45% narrower than by G₀W₀ in our tests."], "caution": "Some of these results are doubtful; see the notes after them.", "structure": {"cell": {"a": 12.661, "b": 7.295, "c": 8.892}, "sites": [["Pd", "4c", 0.0672, 0.25, 0.0858], ["C", "4c", 0.1035, 0.25, 0.4873], ["C", "8d", 0.0102, 0.6545, 0.7104], ["C", "8d", 0.0917, 0.0952, 0.3703], ["C", "8d", 0.1758, 0.1547, 0.2559], ["H", "4c", 0.0416, 0.25, 0.5731], ["H", "4c", 0.1812, 0.25, 0.5406], ["H", "8d", 0.0731, 0.5629, 0.7451], ["H", "8d", 0.0965, 0.5466, 0.4062], ["H", "8d", 0.232, 0.0631, 0.2038], ["Br", "4c", 0.1946, 0.25, 0.8789], ["Br", "4c", 0.4128, 0.25, 0.5815]], "relaxed_in": "r²SCAN+rVV10", "starting_structure": "a measured one from the Crystallography Open Database"}, "values": {"electron_mass_mₑ": 1.9, "electron_masses_by_direction_mₑ": {"along a": 0.97, "along c": 2.2, "along b": 18}, "electron_density_of_states_mass_mₑ": 3.0, "effective_density_of_conduction_states_at_300_K_per_cm3": 1.3e+20, "conduction_bottom_at": "Γ", "distance_to_the_next_conduction_band_eV": 0.0, "hole_mass_mₑ": 3.2, "hole_masses_by_direction_mₑ": {"along b": 1.1, "along a": 18, "along c": "over 50"}, "hole_density_of_states_mass_mₑ": 10, "effective_density_of_valence_states_at_300_K_per_cm3": 8e+20, "valence_top_at": "zone-boundary point k = (0, 0.5, 0)", "distance_to_the_next_valence_band_eV": 0.0}, "ground_state": {"method": "r²SCAN+rVV10", "program": "dft", "energy_above_hull_meV_per_atom": 177, "magnetic_order": "none"}, "notes_on_the_results": {"notes": ["Holes, whose edge lies at the zone-boundary point k = (0, 0.5, 0): 1.15 mₑ along b, 18.1 along a and 110 along c, with a harmonic mean of 3.22. Their density-of-states mass, with all bands and valleys, is 10.1 mₑ. Two bands meet at the edge, to within 5 meV."], "on_the_method": {"known_error": "We have no test on crystals of molecules or on bands as narrow as its holes', whose masses depend strongly on the functional, and whose real carriers often hop as small polarons."}}, "run_times": {"this_property": ["r²SCAN+rVV10 single point with band energies, 7 runs (72 atoms, 18 k-points): from 23 s (bands at 20 k-points) to 3.2 min (bands at 320 k-points) on 16 vCPUs (Intel Xeon), summing to 11 min.", "BoltzTraP2, band interpolation and Boltzmann transport (72 atoms, 16 bands, 479 irreducible k-points): 9 s on 4 vCPUs (AMD EPYC).", "Together these used 3.0 vCPU-hours."]}}